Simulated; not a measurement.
{"formula": "LaPO4", "space_group": "P2_1/c", "property": "relaxed structure and ground state", "method": {"name": "rev-vdW-DF2", "program": "VASP 6.6.1", "in_general": "The crystal is relaxed with density functional theory in VASP, a plane-wave PAW code, using rev-vdW-DF2, a nonlocal van der Waals functional, with spin. DFT starts from a learned potential's guess (PET-MAD or PET-OMat) where that lies near the starting structure, and from the starting structure too where the guess goes far. A few collinear magnetic orders are tried wherever a moment survives, and the relaxation keeps the starting symmetry unless such an order lowers it. All this is at 0 K, for perfectly ordered crystals, without zero-point energy, spin–orbit coupling or a Hubbard U. VASP gives the energies, forces and stresses, and our own optimiser moves the atoms and the cell, with the stress corrected for the finite cutoff."}, "structure": {"cell": {"a": 6.511, "b": 7.091, "c": 8.296, "beta": 126.49}, "sites": [["La", "4e", 0.1805, 0.1596, 0.2818], ["P", "4e", 0.3094, 0.6637, 0.196], ["O", "4e", 0.1174, 0.6679, 0.6193], ["O", "4e", 0.1958, 0.5068, 0.2515], ["O", "4e", 0.3311, 0.6076, 0.0258], ["O", "4e", 0.4145, 0.2146, 0.1269]], "relaxed_in": "rev-vdW-DF2", "starting_structure": "a measured one from the Crystallography Open Database", "before_relaxation": {"space_group": "P2_1/c", "cell": {"a": 6.503, "b": 7.071, "c": 8.28, "beta": 126.59}, "sites": [["La", "4e", 0.1809, 0.1603, 0.2815], ["P", "4e", 0.3074, 0.6639, 0.1953], ["O", "4e", 0.1165, 0.6685, 0.6201], ["O", "4e", 0.1974, 0.5077, 0.2497], ["O", "4e", 0.327, 0.6071, 0.0252], ["O", "4e", 0.4176, 0.2168, 0.1277]]}}, "values": {"volume_Å3_per_atom": 12.83, "density_g_per_cm3": 5.04, "formation_energy_eV_per_atom": -3.172, "band_gap_eV": 4.68, "least_direct_gap_eV": 4.68, "magnetic_order": "none"}, "measured": ["Measured at an unlisted temperature: a = 6.503 Å, b = 7.071 Å, c = 8.280 Å and β = 126.59° (Ni et al., American Mineralogist 80, 21, 1995; COD 9001647). The relaxed volume is 0.7% larger. In the measured cell, the relaxed fractional coordinates put every atom within 0.03 Å of its measured place."], "notes_on_the_results": {"notes": ["Relaxed LaPO₄: space group P2_1/c, 24 atoms in the primitive cell, 12.83 Å³ per atom, 5.04 g/cm³", "Neighbours: La has 9 O at 2.48 to 2.80 Å [1 more O at 3.20 Å]. P has 4 O (1 at 1.54, 2 at 1.55 and 1 at 1.56 Å). O1 has 1 P at 1.56 Å and 3 La (1 at 2.59, 1 at 2.68 and 1 at 2.80 Å). O2 has 1 P at 1.55 Å and 2 La at 2.48 and 2.54 Å. O3 has 1 P at 1.55 Å and 2 La at 2.51 and 2.60 Å. O4 has 1 P at 1.54 Å and 2 La at 2.48 and 2.54 Å.", "Formation energy: −3.172 eV per atom, from double hcp La (space group P6_3/mmc), black P (space group Cmce; measured enthalpies start from red P or else from white P, which lies higher) and O₂ molecules.", "Magnetism: no moments survive from a start with parallel spins.", "Band gap (rev-vdW-DF2): 4.68 eV, direct, at the zone-boundary point k = (0.5, 0, 0). The conduction bands are as low at a point near k = (0.34, 0, −0.36), to within 0.01 eV. Here k is in the reciprocal axes of the conventional cell."]}, "run_times": {"this_calculation": ["VASP, rev-vdW-DF2 single point, 2 runs (24 atoms): 80 s (16 k-points, spin-polarised, light settings) and 2.3 min (72 k-points) on 32 vCPUs (AMD EPYC).", "The learned potential PET-OMat, finite-difference Hessian to precondition DFT's relaxation (24 atoms): 12 s on 4 vCPUs (AMD EPYC).", "VASP, rev-vdW-DF2 relaxation (24 atoms, 16 k-points, 3 steps): 3.6 min on 32 vCPUs (Intel Xeon).", "VASP, rev-vdW-DF2 single point with band energies (24 atoms, 36 k-points, bands at 116 k-points): 7.0 min on 32 vCPUs (AMD EPYC).", "Together these used 7.6 vCPU-hours."]}}